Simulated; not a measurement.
{"formula": "HfCo2Ir", "space_group": "P4/mmm", "property": "Bader charges", "method": {"name": "r²SCAN, with Bader's analysis of the density", "program": "our DFT code", "known_error": "In our tests on over 100 crystals, our DFT code's and VASP's mean charges of an element differed by 0.01 e in the median, and by about 0.3 e at most, in perchlorates, where our DFT code's match a calculation with all the electrons."}, "notes": ["A Bader charge is not an oxidation state: in a salt it's usually smaller, and in an alloy it also counts how the atoms share the space.", "Our own script averages the atoms' charges, and gives any maximum of the density on a bond between two like atoms of a non-metal or metalloid to those atoms.", "Electrons between the atoms, as in an electride, count as an atom's unless the density has a maximum there.", "The values leave out spin–orbit coupling.", "The remaining notes are on the crystal's structure and ground state.", "r²SCAN puts the magnetic metals Cr, Fe and Co too low in energy beside many of their compounds, so one that has been made can seem unstable, most of all where that element is among its competing phases.", "r²SCAN can give a metal moments that are too large, or that the real one lacks, and can choose the wrong order."], "structure": {"cell": {"a": 3.743, "c": 4.006}, "sites": [["Hf", "1a", 0, 0, 0], ["Co", "2e", 0, 0.5, 0.5], ["Ir", "1c", 0.5, 0.5, 0]], "relaxed_in": "r²SCAN", "starting_structure": "a calculated one from the Alexandria database"}, "values": {"mean_charges_e": {"Hf": 1.67, "Co": -0.14, "Ir": -1.39}, "mean_basin_volumes_Å3": {"Hf": 11.7, "Co": 12.4, "Ir": 19.6}}, "ground_state": {"method": "r²SCAN", "program": "our DFT code", "energy_above_hull_meV_per_atom": 138, "magnetic_order": "antiferromagnetic"}, "run_times": {"this_property": ["Our DFT code, r²SCAN single point with Bader charges (8 atoms, 768 k-points, spin-polarised): 54 s on 4 vCPUs (AMD EPYC)."]}}